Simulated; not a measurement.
{"formula": "AuIrI4", "space_group": "C2/c", "property": "Mössbauer parameters", "of": {"nucleus": "197Au"}, "method": {"name": "r²SCAN+rVV10", "program": "dft", "known_error": "Those of linear gold(I) were 11 to 38% too small, and those of square-planar gold(III) up to 1.9 mm/s off, most of all where the measured one is near zero."}, "notes": ["Spin–orbit coupling is left out, which can move the gradients at and beside Au, Ir and I. In our tests it moved some heavy elements' by next to nothing, and Bi's in Bi₂Se₃ by over half.", "The remaining notes are on the crystal's structure and ground state.", "In our tests on compounds of Rh, Ir, Pd, Pt or Au with oxygen or a halogen, the gap in r²SCAN+rVV10 was typically 30 to 50% narrower than HSE06's, which may itself be too wide."], "values": {"sites": {"Au": {"isomer_shift_mm_per_s": null, "quadrupole_splitting_mm_per_s": -4.18, "Vzz_1e21_V_per_m2": -39.4, "asymmetry": 0.04, "Vzz_axis": "towards a neighbouring I"}}}, "structure": {"cell": {"a": 7, "b": 19.226, "c": 6.79, "beta": 99.61}, "sites": [["Au", "4e", 0, 0.1588, 0.25], ["Ir", "4e", 0, 0.5517, 0.25], ["I", "8f", 0.2156, 0.4541, 0.462], ["I", "8f", 0.2191, 0.3474, 0.95]], "relaxed_in": "r²SCAN+rVV10", "starting_structure": "a calculated one from the Alexandria database"}, "ground_state": {"method": "r²SCAN+rVV10", "program": "dft", "energy_above_hull_meV_per_atom": 81, "magnetic_order": "none"}, "notes_on_the_results": {"notes": ["The parameters are for atoms at rest. Velocities are for the γ ray of 77.3 keV. The splitting has the sign of eQVzz, for the ground level's tabulated quadrupole moment Q of +547 mb (Stone, IAEA, INDC(NDS)-0833, 2021).", "At Au the isomer shift comes out as +1.27 mm/s.", "By Löwdin's projections in the DFT code, Au's d orbitals hold 9.77 electrons, and dxy + dx²−y² − (dxz + dyz)/2 − dz² is +0.17, with z along the axis of Vzz. These counts move charge from anions to cations, so they compare only between sites with like neighbours, and to about 0.03 electron. A positive imbalance makes Vzz more positive, but uneven p orbitals, which aren't counted, often outweigh it.", "The isomer shift is against a source in Pt, from the density at the nucleus by a straight line that is fitted to the measured shifts of 12 sites. It misses those by nearly a fifth of their range, so the shift isn't given as a value."]}, "run_times": {"this_property": ["r²SCAN+rVV10 single point with electric field gradients (12 atoms, 108 k-points): 1.7 min on 4 vCPUs (Intel Xeon).", "r²SCAN+rVV10 single point (12 atoms, 108 k-points): 12 s on 16 vCPUs (AMD EPYC).", "Together these used 9.9 vCPU-minutes."]}}